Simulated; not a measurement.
{"formula": "Nb2V4Ga3N3", "space_group": "C2/c", "property": "plasma frequency and Fermi velocity", "method": {"name": "r²SCAN", "program": "The DFT code and BoltzTraP2 26.3.1", "known_error": "In our tests on 28 metals, its plasma frequencies missed the measured ones by 13% in the median and were mostly too high, most of all in the magnets Fe and FeSn, at 1.7 and 2.6 times the measured."}, "notes": ["BoltzTraP2 interpolated the bands from 1469 irreducible k-points. The sums over the Fermi surface are at 300 K, without spin–orbit coupling. The plasma frequency is Drude's, unscreened. All electrons are taken to have one mean free path λ, which isn't calculated. Correlations that make electrons heavier are left out.", "These are the figures of the magnetic order that is given, and can change much with that order."], "caution": "The crystal's structure or ground state is in some doubt; see the notes after the results.", "structure": {"cell": {"a": 8.927, "b": 5.15, "c": 13.105, "beta": 103.48}, "sites": [["Nb", "8f", 0.0458, 0.0834, 0.8885], ["V", "8f", 0.1095, 0.418, 0.0773], ["V", "8f", 0.2232, 0.4155, 0.4229], ["Ga", "4e", 0, 0.4775, 0.25], ["Ga", "8f", 0.2182, 0.1337, 0.2495], ["N", "4c", 0.25, 0.25, 0], ["N", "8f", 0.0789, 0.237, 0.5]], "relaxed_in": "r²SCAN", "starting_structure": "a calculated one from the Open Quantum Materials Database"}, "values": {"plasma_frequency_eV": 1.97, "rms_fermi_velocity_1e5_m_per_s": 2.07, "resistivity_times_mean_free_path_1e-16_ohm_m2": 28.4, "lowest_plasma_frequency_eV": 1.19, "highest_plasma_frequency_eV": 2.29, "resistivity_times_mean_free_path_along_best_axis_1e-16_ohm_m2": 21.5, "resistivity_times_mean_free_path_along_worst_axis_1e-16_ohm_m2": 67.3}, "ground_state": {"method": "r²SCAN", "program": "dft", "energy_above_hull_meV_per_atom": 47, "magnetic_order": "antiferromagnetic"}, "notes_on_the_results": {"notes": ["The plasma frequency is 2.29 eV along b, 2.23 along a and 1.19 normal to the ab plane, with a root mean square of 1.97. On their own k-mesh, these sums have 0.42 states per eV and atom at the Fermi level.", "The resistivity times λ is 21.5 × 10⁻¹⁶ Ω m² along b, 22.5 at 2° from a and 67.3 at 2° from the normal to the ab plane, with a harmonic mean of 28.4.", "The remaining notes are on the crystal's structure and ground state.", "Only some starts reach its moments, and DFT often gives such a metal moments that the real one lacks, so this one's may not be real."]}, "run_times": {"this_property": ["r²SCAN single point with band energies, 9 runs (24 atoms, 300 k-points, spin-polarised): from 75 s (bands at 82 k-points) to 7.4 min (bands at 320 k-points) on 16 vCPUs, summing to 36 min.", "BoltzTraP2, band interpolation and Boltzmann transport, 4 runs (24 atoms, 22 bands): from 5 s (82 irreducible k-points) to 13 s (1,469 irreducible k-points) on 4 vCPUs (Intel Xeon), summing to 30 s.", "Together these used 9.7 vCPU-hours."]}}